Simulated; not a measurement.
{"formula": "GaAl7N8", "space_group": "Cm", "property": "a dopant's or impurity's charge states, levels and formation energy", "of": {"defect": "Gd on Al's site", "site": ["Al", "2a", 0.5827, 0, 0.666]}, "series": ["Guests on Al's site in GaAl7N8 (Cm)", "Gd on Al's site in different crystals"], "results": {"r²SCAN": {"method": {"name": "r²SCAN supercell at one k-point, searched from several starting structures in PBEsol, corrected for its size, and set against HSE06's band edges, with the energies of the states that are stable or nearly so from a larger supercell of 128 atoms, with the 4f electrons of Gd held in the core, as many as Gd³⁺ has", "program": "VASP 6.6.1 for the supercells and the alignment of the band edges, and our DFT code for the host's permittivities, gap in HSE06 and competing phases, with our own scripts for the search, the relaxations and the size correction", "known_error": "As it's run here, against 16 measured levels of s and p elements on a site (12 in Si or Ge), this method was 0.09 eV off on average, or 7% of the gap (34% at worst), where guessing mid-gap is 31% off. That passed our mark. It gave no value for 2 more. The tests of the method as it's run here weren't blind: the calculation, and our rules for which values count, were refined after results on those cases had been seen, though nothing was fitted to them. Any level at which the 4f shell of Gd gains or loses an electron is missing, and so is any charge that needs one. Localised holes have come out as much as 0.8 eV too deep, which for Zn in Ga₂O₃ was 108% of the measured depth. Formation energies were checked only for 8 interstitial 3d metals in Si, and were 0.43 eV (16%) from measured ones on average, and mostly too low.", "formation_energies": "They are VASP's, all raised by 0.16 eV, which is our DFT code's difference from it on single points at a charge of 0, each with its own elements. That is because VASP's PAW files here are lighter."}, "values": {"host_band_gap_in_HSE06_eV": 5.23, "stable_charges": [1, 0], "transition_levels": [{"charges": "+1/0", "rests_on": "the carrier's orbital in the distorted cell without it, which avoids self-interaction", "above_valence_band_eV": 0.49, "below_conduction_band_eV": 4.74, "kind": "hole localised at the defect"}], "formation_energy_with_fermi_level_at_valence_band_top_eV": {"+1": 1.8, "0": 2.29, "-1": 8.11}, "formation_energy_with_fermi_level_in_mid_gap_eV": 2.29, "growth_for_these_energies": {"favours_the_defect": "most", "chemical_potentials_from_elements_at_0_K_eV": {"Gd": -2.37, "Al": -1.98}, "in_equilibrium_with": ["solid AlN from the Materials Project", "solid GdN from the Materials Project"]}, "unpaired_electrons_outside_4f_shells": {"+1": 1, "0": 0}, "capture_of_a_carrier": {"charge_before": 1, "captures": "electron", "zero_phonon_line_eV": 4.74, "relaxation_energy_eV": 0.65, "mean_phonon_energy_meV": 71, "huang_rhys_factor": 9.1, "classical_barrier_to_nonradiative_capture_eV": 6.45, "emission_peak_if_radiative_eV": 4.09, "emission_width_at_300_K_eV": 0.54}}, "bader_charges": {"method": "Bader's partition of r²SCAN's density in our DFT code, on VASP's structures and spins, in units of e. They are usually much smaller than formal charges.", "by_the_cell's_charge": {"0": {"guest": 1.87, "atom_that_it_replaces": 2.5, "nearest_neighbours": [{"element": "N", "count": 4, "mean_charge": -2.29, "in_the_perfect_crystal": -2.45}]}}}, "second_code": {"method": "Our DFT code repeated the stable states in r²SCAN as single points on VASP's structures and spins, with its own PAW files and its own energies of the elements. It then searched each for a lower electronic state, with the spin free and the atoms held. The structures, the band edges, any change in a larger supercell and any hydrogen-like estimate are taken from the first calculation, so those aren't checked. For a localised carrier only the closed shell at its structure was repeated, since its energy is taken from that.", "levels_above_valence_band": {"(+1/0)": {"VASP_eV": 0.49, "dft_eV": 0.46, "difference_as_percent_of_the_gap": -0.6}}, "formation_energy_from_the_elements_in_mid_gap": {"VASP_eV": 1.75, "dft_eV": 1.9, "difference_as_percent": 8.9}, "search_by_charge": {"0": "It found no state more than 0.05 eV lower."}}}, "HSE06": {"method": {"name": "HSE06 supercell at one k-point, with the atoms relaxed from where r²SCAN left them after a search in PBEsol, and corrected for its size, with r²SCAN's changes of energy in a larger supercell of 128 atoms, with the 4f electrons of Gd held in the core, as many as Gd³⁺ has", "program": "Our DFT code, after the semilocal runs in VASP 6.6.1, with our own scripts for the search, the relaxations and the size correction", "known_error": "As it's run here, against 18 measured levels of s and p elements on a site (13 in Si or Ge), this method was 0.08 eV off on average, or 9% of the gap (36% at worst), and mostly too high, where guessing mid-gap is 32% off. That passed our mark. The tests of the method as it's run here weren't blind: the calculation, and our rules for which values count, were refined after results on those cases had been seen, though nothing was fitted to them. Any level at which the 4f shell of Gd gains or loses an electron is missing, and so is any charge that needs one. It usually binds a localised hole less deeply than the study in r²SCAN does."}, "values": {"host_band_gap_eV": 5.23, "stable_charges": [1, 0], "transition_levels": [{"charges": "+1/0", "above_valence_band_eV": 0.22, "below_conduction_band_eV": 5.01}], "capture_of_a_carrier": {"charge_before": 1, "captures": "electron", "zero_phonon_line_eV": 5.01, "relaxation_energy_eV": 0.72, "mean_phonon_energy_meV": 67, "huang_rhys_factor": 10.7, "classical_barrier_to_nonradiative_capture_eV": 6.38, "emission_peak_if_radiative_eV": 4.29, "emission_width_at_300_K_eV": 0.56}}, "second_code": {"method": "For a random sample, VASP repeated this study in HSE06 with its own PAW files, from the same structures of r²SCAN's, which it relaxed. It shares the host's gap, the step from the supercell's k-point to the valence-band top, the permittivity and r²SCAN's changes in a larger supercell. It tried only the spins that r²SCAN had, and made no search for a lower state."}}, "DD-RSH-CAM": {"method": {"name": "DD-RSH-CAM supercell at one k-point, with the atoms relaxed from where r²SCAN left them after a search in PBEsol, and corrected for its size, with r²SCAN's changes of energy in a larger supercell of 128 atoms, with the 4f electrons of Gd held in the core, as many as Gd³⁺ has", "program": "Our DFT code, after the semilocal runs in VASP 6.6.1, with our own scripts for the search, the relaxations and the size correction", "known_error": "As it's run here, against 16 measured levels of s and p elements on a site (13 in Si or Ge), this method was 0.10 eV off on average, or 10% of the gap (42% at worst), and mostly too high, where guessing mid-gap is 31% off. That passed our mark. It gave no value for 2 more. The tests of the method as it's run here weren't blind: the calculation, and our rules for which values count, were refined after results on those cases had been seen, though nothing was fitted to them. Any level at which the 4f shell of Gd gains or loses an electron is missing, and so is any charge that needs one. Localised holes have come out over 1 eV too deep, which for Li in MgO is over 150% of the measured depth."}, "values": {"host_band_gap_eV": 5.99, "stable_charges": [1, 0], "transition_levels": [{"charges": "+1/0", "above_valence_band_eV": 0.82, "below_conduction_band_eV": 5.17}], "capture_of_a_carrier": {"charge_before": 1, "captures": "electron", "zero_phonon_line_eV": 5.17, "relaxation_energy_eV": 0.74, "mean_phonon_energy_meV": 70, "huang_rhys_factor": 10.7, "classical_barrier_to_nonradiative_capture_eV": 6.59, "emission_peak_if_radiative_eV": 4.43, "emission_width_at_300_K_eV": 0.57}}, "second_code": {"method": "For a random sample, VASP repeated this study in DD-RSH-CAM with its own PAW files, from the same structures of r²SCAN's, which it relaxed. It shares the host's gap, the step from the supercell's k-point to the valence-band top, the permittivity and r²SCAN's changes in a larger supercell. It tried only the spins that r²SCAN had, and made no search for a lower state."}}}, "agreement": "The functionals r²SCAN, HSE06 and DD-RSH-CAM agree that this defect can turn positive (a donor level), and that it is stable at a charge of +1 and 0. A level counts here however deep it is, and needn't dope the crystal. The one level that can be compared is (+1/0): r²SCAN, HSE06 and DD-RSH-CAM put it 9%, 4% and 14% of the way up their gaps, and differ by 10% of the gap. These results aren't independent: the hybrids start from r²SCAN's structures and spins, or from each other's, and try no other charge, and r²SCAN takes HSE06's band edges.", "formation_energy_from_the_elements_in_mid_gap": {"about": "The guest comes from its element at 0 K, and any atom that it replaces returns to its own, so no compound limits their chemical potentials. The Fermi level is in the middle of HSE06's gap, and each method has its own lowest charge there. The elements have r²SCAN's structures and magnetic orders in each method, but for weak moments and moves worth under 0.05 eV, and any change that r²SCAN found in a larger supercell is added in each. Unless it's noted otherwise, the r²SCAN and rev-vdW-DF2 values are VASP's, shifted by our DFT code's difference from it on single points in r²SCAN. The HSE06 value comes from the same code and supercells as its levels, with no dispersion forces. The rev-vdW-DF2 value comes from single points in VASP on r²SCAN's structures and spins, at each charge within 0.5 eV of the lowest in r²SCAN. HSE06's and rev-vdW-DF2's formation energies haven't been checked against measurements. The 4f electrons of Gd are held in the core, in the metal too, which may move all these values alike by some tenths of an eV.", "r²SCAN": {"program": "VASP, shifted towards our DFT code", "charge": 0, "energy_eV": 1.9}, "HSE06": {"program": "our DFT code", "charge": 0, "energy_eV": 1.92, "by_charge_with_fermi_level_at_valence_band_top_eV": {"+1": 1.7, "0": 1.92}}, "rev-vdW-DF2": {"program": "VASP, shifted towards our DFT code", "charge": 0, "energy_eV": 2.07}, "agreement": {"on_the_sign": "they agree", "spread_eV": 0.17, "spread_as_percent_of_the_mean_size": 9}}, "explaining_quantities": {"about": "These are for the first supercell, and the charges that came out stable, except those whose energy is only an estimate. Each functional relaxes from the last one's structure, and stops once it's predicted to gain under 8 meV more (16 in r²SCAN, after its first step), so distances may be a few hundredths of an Å off its own minimum, or still the last one's. One k-point can split bonds that should be equal, by as much as 6% for a soft centre in a narrow gap, and so a splitting of that size doesn't show a real distortion. A guest's move off its site may be false too. Orbitals are Kohn–Sham ones at the supercell's one k-point, which misses the band edges, and count from that functional's own valence-band top with no correction for the cell's charge, so they aren't transition levels. The nearest atoms needn't all be bonded.", "host_band_edges_on_r²SCAN's_structure_with_the_mean_potentials_aligned": {"r²SCAN": {"valence_band_top_eV": 0.0, "conduction_band_bottom_eV": 4.48}, "HSE06": {"valence_band_top_eV": -0.63, "conduction_band_bottom_eV": 4.59}}, "host_static_permittivity_in_r²SCAN_principal_values": [8.0, 8.0, 9.3], "r²SCAN": {"moments_and_shares": "within VASP's atomic spheres", "nearest_atoms_of_the_replaced_atom_Å": {"N": [1.89, 1.89, 1.89, 1.91]}, "by_charge": {"+1": {"nearest_atoms_Å": {"N": [2.17, 2.17, 2.21, 2.23]}, "guest_off_its_site_Å": 0.17, "largest_move_of_a_host_atom_Å": 0.47, "percent_of_the_trapped_carrier_on_the_guest": 26}, "0": {"nearest_atoms_Å": {"N": [2.19, 2.19, 2.2, 2.24]}, "guest_off_its_site_Å": 0.05, "largest_move_of_a_host_atom_Å": 0.32, "the_cell's_moment_μB": 0, "highest_filled_orbital": {"eV": -0.09, "percent_on_the_guest": 16}, "lowest_empty_orbital": {"eV": 5.35, "percent_on_the_guest": 6}}}}, "HSE06": {"moments_and_shares": "Hirshfeld's and Voronoi's, in our DFT code", "nearest_atoms_of_the_replaced_atom_Å": {"N": [1.89, 1.89, 1.89, 1.91]}, "by_charge": {"+1": {"nearest_atoms_Å": {"N": [2.18, 2.18, 2.23, 2.24]}, "guest_off_its_site_Å": 0.17, "largest_move_of_a_host_atom_Å": 0.5, "the_cell's_moment_μB": 1, "moment_on_the_guest_μB": 0.08, "highest_filled_orbital": {"eV": -0.23, "percent_on_the_guest": 1}, "lowest_empty_orbital": {"eV": 1.13, "percent_on_the_guest": 9}}, "0": {"nearest_atoms_Å": {"N": [2.18, 2.19, 2.19, 2.24]}, "guest_off_its_site_Å": 0.05, "largest_move_of_a_host_atom_Å": 0.31, "the_cell's_moment_μB": 0, "highest_filled_orbital": {"eV": -0.14, "percent_on_the_guest": 4}, "lowest_empty_orbital": {"eV": 6.12, "percent_on_the_guest": 4}}}}, "DD-RSH-CAM": {"moments_and_shares": "Hirshfeld's and Voronoi's, in our DFT code", "nearest_atoms_of_the_replaced_atom_Å": {"N": [1.89, 1.89, 1.89, 1.91]}, "by_charge": {"+1": {"nearest_atoms_Å": {"N": [2.17, 2.17, 2.24, 2.24]}, "guest_off_its_site_Å": 0.15, "largest_move_of_a_host_atom_Å": 0.48, "the_cell's_moment_μB": 1, "moment_on_the_guest_μB": 0.09, "highest_filled_orbital": {"eV": -0.25, "percent_on_the_guest": 1}, "lowest_empty_orbital": {"eV": 2.33, "percent_on_the_guest": 10}}, "0": {"nearest_atoms_Å": {"N": [2.19, 2.19, 2.2, 2.24]}, "guest_off_its_site_Å": 0.05, "largest_move_of_a_host_atom_Å": 0.32, "the_cell's_moment_μB": 0, "highest_filled_orbital": {"eV": -0.17, "percent_on_the_guest": 3}, "lowest_empty_orbital": {"eV": 6.97, "percent_on_the_guest": 3}}}}}, "structure": {"host": {"relaxed_in": "r²SCAN", "relaxed_by": "our DFT code", "cell": {"a": 10.019, "b": 6.231, "c": 7.364, "beta": 132.87}, "sites": [["Ga", "2a", 0, 0, 0], ["Al", "2a", 0.0854, 0, 0.6667], ["Al", "2a", 0.5012, 0, 0.0005], ["Al", "2a", 0.5827, 0, 0.666], ["Al", "4b", 0.2511, 0.2502, 0.5008], ["Al", "4b", 0.3348, 0.2494, 0.1681], ["N", "2a", 0.3109, 0, 0.0007], ["N", "2a", 0.3929, 0, 0.6667], ["N", "2a", 0.8052, 0, 1], ["N", "2a", 0.8928, 0, 0.6602], ["N", "4b", 0.0613, 0.2506, 0.5008], ["N", "4b", 0.1471, 0.2548, 0.1709]], "starting_structure": "an ordered model of a disordered alloy, made by putting other elements into a structure from the Materials Project or the Crystallography Open Database and relaxing it with the learned potential PET-OMat"}, "defect_in_r²SCAN": {"supercell_vectors_Å": [[-5.009, -6.231, -5.396], [5.009, -6.231, 5.396], [-5.01, -6.231, 5.398]], "the_16_nearest_atoms_from_the_guest_by_charge_Å": {"+1": [["N", 0.5, -0.12, 2.1], ["N", 0.57, -1.87, -0.94], ["N", 0.65, 1.84, -1.05], ["N", -2.23, -0.1, 0.07], ["N", 2.92, -0.09, 0.01], ["Al", 2.55, 1.53, -0.88], ["Ga", 2.43, -0.11, 1.93], ["Al", 2.44, -1.73, -0.87], ["Al", -0.12, 3.15, 0.09], ["Al", -0.13, 1.51, -2.76], ["Al", -0.11, -1.72, -2.67], ["Al", -2.7, 1.46, -0.84], ["Al", -0.12, 1.47, 2.85], ["Al", -2.67, -1.68, -0.84], ["Al", -2.67, -0.1, 1.89], ["Al", -0.09, -3.28, 0.06]], "0": [["N", 0.6, 0.0, 2.1], ["N", 0.67, -1.81, -1.05], ["N", 0.67, 1.81, -1.05], ["N", -2.24, 0.0, 0.0], ["N", 3.01, 0.0, -0.05], ["Ga", 2.51, 0.0, 1.86], ["Al", 2.52, -1.61, -0.94], ["Al", 2.52, 1.62, -0.94], ["Al", -0.01, -3.18, -0.02], ["Al", -0.01, 3.18, -0.02], ["Al", -0.03, -1.61, -2.74], ["Al", -0.03, 1.62, -2.74], ["Al", -2.63, -1.58, -0.91], ["Al", -2.62, 0.0, 1.83], ["Al", -2.63, 1.58, -0.91], ["Al", -0.03, -1.58, 2.79]]}}}, "notes": {"on all the methods": ["Charges from +2 to −2 were calculated, in a supercell of 64 atoms whose images lie 9.6 Å apart. There, at one mean-value k-point, away from Γ, VASP relaxed 116 defect structures with PBEsol, and then, with r²SCAN, the best at each charge that the defect held. A relaxation stops, often at its first step in the second functional, once it is predicted to gain under 4 meV more in the first or 8 meV in the second (16 after its first step), and that gain is counted. One that runs out of steps may have up to 50 meV left. The size correction (after Kumagai and Oba) uses a static permittivity of 8.0 to 9.3 by axis. Of the structures in PBEsol, 4 began from random distortions on the reported site, at a charge of 0. Where PBEsol left other forms near the best there, the lowest few were relaxed in r²SCAN too. Last, one in PBEsol began from the best structure of a nearby charge. That stage found no clearly lower state that is counted. Each of three sites of Al had its own search through the charges. The numbers here are for the site Al3, on which the defect costs least in r²SCAN, to within 0.1 eV, in mid-gap. Of the five sites that Al has, only three were calculated.", "The 4f electrons of Gd are held in the core, so any band edge, level or trapping that they would bring is left out.", "The levels on the other sites are only for information, and are from r²SCAN's energies in the first supercell, counted from HSE06's valence-band top. On Al5 it costs 0.02 eV more in mid-gap, and has (+1/0) at 0.46 eV. On Al4 it costs 0.11 eV more in mid-gap, and has (+1/0) at 0.48 eV.", "An electron that might trap itself beside it wasn't sought.", "Only the nearest neighbours are listed, so longer bonds may be left out.", "An element's sites are numbered in the order in which the structure lists them.", "Every value leaves out spin–orbit coupling, which in r²SCAN hardly changes the host's gap.", "The host was relaxed with its symmetry kept. On a coarser k-mesh that both codes took, VASP's gap with the supercell's PAW files differs from our DFT code's in HSE06 by −0.008 eV (−0.2%), and in DD-RSH-CAM by −0.045 eV (−0.7%). The conduction-band bottom is set by our DFT code's gap, so depths below it from VASP's cells would change by as much against VASP's own.", "DD-RSH-CAM's share of exact exchange comes from the electronic permittivity in r²SCAN, and wasn't made self-consistent. Fitted to the screening in the random-phase approximation on r²SCAN's bands, its inverse range is 1.44 Å⁻¹.", "The search can still miss a lower structure. In 91 settled defects of a random sample, twelve further random starting structures at each charge that they held lowered the least energy at some Fermi level by over 0.1 eV in 11, in r²SCAN's first supercell. The median of those falls was 0.4 eV (17% of the gap), and the largest 1.9 eV. Counting unstable charges too, 27 of 424 states fell by over 0.1 eV. This record's values include no such further random structures.", "To scale any error here, 0.1 eV is 1.9% of this crystal's gap in HSE06. The tests and other runs of ours that the methods' notes cite mostly used earlier builds of the programs."], "on r²SCAN": ["Aligned by the mean electrostatic potential, HSE06's valence-band top lies 0.63 eV below r²SCAN's, and its conduction-band bottom 0.11 eV above r²SCAN's, whose gap is 4.48 eV with the supercell's settings. Unless it is said below, a deep level stays put while those edges move, so its depth changes by that edge's shift.", "With r²SCAN, VASP also relaxed the states that are stable or nearly so in a larger supercell, of 128 atoms whose images lie 11.8 Å apart, and corrected them likewise. That changed their energies by +0.02 eV at +1 with the hole trapped and +0.08 eV at 0. The results include those changes, while the structures and the relaxation that follows a capture are the first cell's. Any other charge takes the change of the nearest one that was repeated without a trapped carrier. Counting from the valence-band top, the first cell alone gave (+1/0) at 0.43 eV.", "At the level (+1/0) the hole is localised on and around one N (one with 3 Al and 1 Gd neighbours). Its energy is taken from the orbital that it empties, in the distorted cell with that orbital filled, since r²SCAN would spread it out, and moves with the valence-band top from r²SCAN to HSE06.", "At a charge of 0, it has 4 N at 2.19 to 2.24 Å, where Al had 4 N at 1.89 Å. At a charge of +1 the defect has the localised hole. 46% of its orbital is on one N, with 26% on one Gd nearby. The N's 3 bonds to Al, of 1.85 Å, lengthen by between 0.05 and 0.08 Å, and its bond to Gd, of 2.20 Å, lengthens by 0.02 Å.", "These energies put the crystal 2 meV per atom above its competing phases of other formulas, which is within the functional's error, so it is taken as level with them, which narrows the chemical potentials' range or fixes them.", "At a charge of +1 the defect can capture an electron from the conduction-band bottom, which frees 4.74 eV. The atoms then move, by 2.1 amu^½ Å in mass-weighted distance, and give 0.65 eV to phonons, so the emission peaks at 4.09 eV. Of that relaxation, 0.22 eV is the correction for the cell's size, mostly for the ions' polarisation beyond it. The motion and its forces are only those within the cell. By the forces that set off that motion, the phonons' mean energy is 71 meV, and so the Huang–Rhys factor is 9.1. That makes the band 0.50 eV wide at half its height in the cold, and 0.54 eV at 300 K. The two states' parabolas cross 6.5 eV up, which is the classical barrier to capture without light. Any error in HSE06's gap passes into these energies. Stiff modes rule the phonons' mean energy, so the Huang–Rhys factor is a lower bound. This isn't the light of a transition within Gd's own d or f shells, which wasn't calculated. In our tests of an earlier version of this method in GaN, emission peaks were 0.15 to 0.9 eV too low, or 4 to 26% of its gap.", "With the Fermi level at the valence-band top, the formation energy is 13.98 eV at a charge of −2. By these runs that charge is never stable, and in a larger cell the defect may not keep it.", "N₂ is taken as no richer than at 1000 K and 1 bar, and all else is at 0 K.", "The supercell's shape and volume were held, and the strain around this Gd reaches its images, so the formation energies may be too high or too low.", "HSE06 often makes so wide a gap too narrow, by a few tenths of an eV or, in the widest, by over 2 eV, so levels may lie further from one edge or both than is given, and one just inside the true gap may be missed. The edges' error also passes into the formation energies of charged states, and of those with a shallow or localised carrier.", "The chemical potentials rest on energies at 0 K in r²SCAN, by our DFT code, of the elements, the host and any competing phases, each relaxed within its symmetry and searched for lower magnetic states in small cells. Those phases were picked from lists of known and predicted crystals by earlier calculations and learned potentials' estimates, so one may have been missed. Unmeasured cells that seem to be only the host with a little of the guest weren't counted.", "The formation energy depends only on the difference between the two chemical potentials, and other pairs may give the same.", "In our DFT code's runs too the 4f electrons of Gd were held in the core, which can put a potential that is counted from the metal some tenths of an eV off."], "on HSE06": ["Our DFT code then relaxed the perfect cell and five of the defect's structures in HSE06, on the same lattice. The perfect cell's atoms moved by up to 0.01 Å, which gained 0.01 eV, and the defect's structures were given the same moves beforehand. The valence-band top and the gap of 5.23 eV are HSE06's by our DFT code for the crystal's own cell, whose atoms were relaxed likewise, but on a k-mesh and with its symmetry kept. That hardly changed the gap.", "At each structure's end our DFT code searched for a lower electronic state, with the net spin free. The atoms were held in that search, so it can miss a state that is lower only once they have moved. For the states that count it found none more than 0.03 eV lower.", "With r²SCAN, VASP also relaxed the states that are stable or nearly so in a larger supercell, of 128 atoms whose images lie 11.8 Å apart, and corrected them likewise. That changed their energies by +0.02 eV at +1 and +0.08 eV at 0. HSE06 wasn't run in that cell, and its energies at those charges are given the same changes. Any other charge takes the change of the nearest one that was repeated without a trapped carrier. Where its own hole is spread and not trapped, that state takes the change of the one without it.", "As the Fermi level rises through the gap, the defect's charge goes from +1 to 0. (+1/0) lies 0.22 eV above the valence-band top and 5.01 eV below the conduction-band bottom. No negative state was found to be stable in the gap.", "Counting from the valence-band top, the study from r²SCAN's energies, in the same gap, has (+1/0) at 0.49 eV. That study's energy at a charge of +1 isn't plain r²SCAN's, whose self-interaction tends to spread a carrier. The trapped hole's energy is taken from its orbital, as calculated in the same structure without that carrier.", "At a charge of 0, it has 4 N at 2.18 to 2.24 Å, where Al had 4 N at 1.90 Å. At a charge of +1, with one unpaired electron and 59% of the atoms' spin on one N, it has 4 N at 2.18 to 2.24 Å, where Al had 4 N at 1.90 Å.", "The defect's own relaxation in HSE06 gained 0.07 eV at +1, 0.01 eV at 0, 0.02 eV at −1 and 0.02 eV at −2. With self-interaction taken out, the study in r²SCAN traps a hole 0.49 eV from the valence-band top, at a charge of +1. Methods can differ by half an eV or more on such a carrier, even on one structure.", "At a charge of +1 the defect can capture an electron from the conduction-band bottom, which frees 5.01 eV. The atoms then move, by 2.3 amu^½ Å in mass-weighted distance, and give 0.72 eV to phonons, so the emission peaks at 4.29 eV. Of that relaxation, 0.20 eV is the correction for the cell's size, mostly for the ions' polarisation beyond it. The motion and its forces are only those within the cell. By the forces that set off that motion, the phonons' mean energy is 67 meV, and so the Huang–Rhys factor is 11. That makes the band 0.52 eV wide at half its height in the cold, and 0.56 eV at 300 K. The two states' parabolas cross 6.4 eV up, which is the classical barrier to capture without light. Any error in HSE06's gap passes into these energies. Stiff modes rule the phonons' mean energy, so the Huang–Rhys factor is a lower bound. This isn't the light of a transition within Gd's own d or f shells, which wasn't calculated. This hybrid's light, as it's calculated here, wasn't checked against measurement.", "HSE06 often makes so wide a gap too narrow, by a few tenths of an eV or, in the widest, by over 2 eV, so levels may lie further from one edge or both than is given, and one just inside the true gap may be missed.", "The search can miss holes that are trapped on separate anions, and the hybrid was given a further start for them only where its notes say so, on one choice of atoms. So a state with several holes may lie lower than any here, by some tenths of an eV or more, which would move or add levels on the valence band's side."], "on DD-RSH-CAM": ["Our DFT code then relaxed the perfect cell and five of the defect's structures in DD-RSH-CAM, on the same lattice. The perfect cell's atoms moved by up to 0.01 Å, which gained 0.00 eV, and the defect's structures were given the same moves beforehand. The valence-band top and the gap of 5.99 eV are DD-RSH-CAM's by our DFT code for the crystal's own cell, whose atoms were relaxed likewise, but on a k-mesh and with its symmetry kept. That hardly changed the gap. DD-RSH-CAM's share of exact exchange falls from 100% at short range to 23% at long range, which is the inverse of the crystal's electronic permittivity, and is half way between at 0.3 Å.", "At each structure's end our DFT code searched for a lower electronic state, with the net spin free. The atoms were held in that search, so it can miss a state that is lower only once they have moved. For the states that count it found none more than 0.03 eV lower.", "With r²SCAN, VASP also relaxed the states that are stable or nearly so in a larger supercell, of 128 atoms whose images lie 11.8 Å apart, and corrected them likewise. That changed their energies by +0.02 eV at +1 and +0.08 eV at 0. DD-RSH-CAM wasn't run in that cell, and its energies at those charges are given the same changes. Any other charge takes the change of the nearest one that was repeated without a trapped carrier. Where its own hole is spread and not trapped, that state takes the change of the one without it.", "As the Fermi level rises through the gap, the defect's charge goes from +1 to 0. (+1/0) lies 0.82 eV above the valence-band top and 5.17 eV below the conduction-band bottom. No negative state was found to be stable in the gap (though the crossing (0/−1) lies only 0.38 eV inside the conduction band).", "Counting from the valence-band top, the study from r²SCAN's energies, in HSE06's gap of 5.2 eV, has (+1/0) at 0.49 eV. That puts (+1/0) 4.74 eV below HSE06's conduction-band bottom. That study's energy at a charge of +1 isn't plain r²SCAN's, whose self-interaction tends to spread a carrier. The trapped hole's energy is taken from its orbital, as calculated in the same structure without that carrier.", "At a charge of 0, it has 4 N at 2.19 to 2.24 Å, where Al had 4 N at 1.90 Å. At a charge of +1, with one unpaired electron and 66% of the atoms' spin on one N, it has 4 N at 2.17 to 2.24 Å, where Al had 4 N at 1.90 Å.", "The defect's own relaxation in DD-RSH-CAM gained 0.10 eV at +1, 0.01 eV at 0, 0.03 eV at −1 and 0.04 eV at −2. With self-interaction taken out, the study in r²SCAN traps a hole 0.49 eV from the valence-band top, at a charge of +1. Methods can differ by half an eV or more on such a carrier, even on one structure.", "At a charge of +1 the defect can capture an electron from the conduction-band bottom, which frees 5.17 eV. The atoms then move, by 2.1 amu^½ Å in mass-weighted distance, and give 0.74 eV to phonons, so the emission peaks at 4.43 eV. Of that relaxation, 0.21 eV is the correction for the cell's size, mostly for the ions' polarisation beyond it. The motion and its forces are only those within the cell. By the forces that set off that motion, the phonons' mean energy is 70 meV, and so the Huang–Rhys factor is 11. That makes the band 0.54 eV wide at half its height in the cold, and 0.57 eV at 300 K. The two states' parabolas cross 6.6 eV up, which is the classical barrier to capture without light. Any error in DD-RSH-CAM's gap passes into these energies. Stiff modes rule the phonons' mean energy, so the Huang–Rhys factor is a lower bound. This isn't the light of a transition within Gd's own d or f shells, which wasn't calculated. This hybrid's light, as it's calculated here, wasn't checked against measurement.", "The search can miss holes that are trapped on separate anions, and the hybrid was given a further start for them only where its notes say so, on one choice of atoms. So a state with several holes may lie lower than any here, by some tenths of an eV or more, which would move or add levels on the valence band's side."]}, "run_times": ["HSE06 single point, with a search for lower states, in our DFT code, 2 runs (64 atoms): 99 to 121 s each on 8 vCPUs (AMD EPYC, Intel Xeon).", "HSE06 relaxation, with a search for lower states, in our DFT code, 6 runs (64 atoms): 53 to 646 s each on 8 vCPUs (AMD EPYC, Intel Xeon).", "HSE06 band edges of the host in our DFT code (16 atoms): 16 s on 16 vCPUs (AMD EPYC).", "HSE06 relaxation of the host's own cell in our DFT code (16 atoms): 155 s on 8 vCPUs (Intel Xeon).", "HSE06 band edges of the host in our DFT code (16 atoms): 84 s on 8 vCPUs (Intel Xeon).", "DD-RSH-CAM single point, with a search for lower states, in our DFT code, 2 runs (64 atoms): 124 to 231 s each on 8 vCPUs (AMD EPYC, Intel Xeon).", "DD-RSH-CAM relaxation, with a search for lower states, in our DFT code, 6 runs (64 atoms): 70 to 1,522 s each on 8 vCPUs (AMD EPYC, Intel Xeon).", "DD-RSH-CAM band edges of the host in our DFT code (16 atoms): 28 s on 16 vCPUs (AMD EPYC).", "DD-RSH-CAM relaxation of the host's own cell in our DFT code (16 atoms): 94 s on 8 vCPUs (AMD EPYC).", "DD-RSH-CAM band edges of the host in our DFT code (16 atoms): 79 s on 8 vCPUs (AMD EPYC).", "HSE06 single point of a reference in our DFT code, 2 runs (1 to 2 atoms): 12 to 35 s each on 8 vCPUs (AMD EPYC).", "r²SCAN single point, with a search for lower states, in our DFT code, 3 runs (64 atoms): 20 to 63 s each on 8 vCPUs (AMD EPYC, Intel Xeon).", "r²SCAN single point of a reference in our DFT code, 2 runs (1 to 2 atoms): 3 to 4 s each on 8 vCPUs (AMD EPYC)."]}